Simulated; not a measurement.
{"formula": "Ta2Ni", "space_group": "I4/mcm", "property": "electron–phonon coupling and superconductivity", "method": {"name": "Harmonic phonons and their coupling to the electrons by linear response in r²SCAN, without spin–orbit coupling, and then the isotropic Eliashberg equations, with an assumed μ* of 0.13, the conventional value (arXiv:cond-mat/9604124), which we take at the phonons' root mean square energy", "program": "dft", "known_error": "In our tests on 39 superconductors it gave 0.3 to 5.5 times the measured transition temperature, and typically 1.3 times, on 20 its λ was typically 1.5 times the value inferred from experiment, and a few metals that hardly superconduct, or don't, got transitions of up to 12 K."}, "notes": ["The mesh of phonons stands for a supercell 15 Å wide. The electrons' smearing of 0.4 eV, with which the phonons were calculated, can hide a weak charge-density wave. For the sums over the Fermi surface, the phonons and their coupling were interpolated onto a much denser mesh.", "Spin–orbit coupling is left out, which may matter with Ta.", "In our test, V and two compounds of Ni got three to five times their measured transitions, and other crystals that are rich in V, Cr or Ni may too.", "Our own script gets the gap at 0 K, which is Δ and not 2Δ, from the isotropic transition by Mitrović's fit, the coherence length from that gap, and the penetration depth from λ and the plasma energy, as means over directions for a crystal without defects."], "values": {"electron_phonon_coupling_lambda": 0.55, "lambda_by_the_element_that_moves": {"Ta": 0.45, "Ni": 0.1}, "three_lowest_branches_share_of_lambda_percent": 32, "most_strongly_coupled_share_of_the_zone_that_gives_half_of_lambda_percent": 47, "superconducting_temperature_K": 1.6, "superconducting_temperature_at_other_mu_star_K": {"0.10": 2.6, "0.16": 0.94}, "superconducting_temperature_anisotropic_K": 1.8, "superconducting_temperature_by_mcmillans_formula_K": 1.8, "superconducting_temperature_by_allen_and_dynes_formula_K": 1.9, "superconducting_gap_meV": 0.25, "gap_spread_percent": 48, "london_penetration_depth_nm": 62, "coherence_length_nm": 180, "sommerfeld_coefficient_with_phonon_enhancement_mJ_per_K2_per_mol_of_formula_units": 9.1, "states_of_both_spins_at_fermi_level_per_eV_per_atom": 0.83, "plasma_energy_eV": 4.0, "root_mean_square_fermi_speed_1e6_m_per_s": 0.34, "coupling_weighted_logarithmic_mean_phonon_energy_meV": 14, "coupling_weighted_root_mean_square_phonon_energy_meV": 17, "lambda_times_mean_square_phonon_energy_meV2": 160, "phonon_energy_below_which_half_of_lambda_lies_meV": 14, "highest_phonon_energy_meV": 43}, "measured": ["Measured: superconducting temperature 0.9 K (C16)."], "structure": {"cell": {"a": 6.189, "c": 4.842}, "sites": [["Ta", "8h", 0.159, 0.659, 0], ["Ni", "4a", 0, 0, 0.25]], "relaxed_in": "r²SCAN", "starting_structure": "a measured one from the Crystallography Open Database"}, "ground_state": {"method": "r²SCAN", "program": "dft", "energy_above_hull_meV_per_atom": 0, "magnetic_order": "none"}, "notes_on_the_results": {"notes": ["The anisotropic transition temperature is from equations that let the gap vary over the Fermi surface, and follow the density of states away from the Fermi level. At a quarter of that temperature, the middle 90% of the states at the Fermi level have gaps of 0.20 to 0.32 meV, a spread of 48% of their mean.", "With an eighth of the points on the mesh for the Fermi surface, λ comes out 5% higher, and the transition 0.3 K higher. The full mesh's density of states is within 3% of the converged one. The phonons' own mesh wasn't refined. The phonons were calculated directly at none of the wavevectors that would double the primitive cell, so an instability there could be missed."]}, "run_times": {"this_property": ["r²SCAN single point, 2 runs (6 atoms): 5 s (96 k-points) and 10 s (10×10×10 k-mesh) on 4 vCPUs (AMD EPYC).", "r²SCAN relaxation (6 atoms, 8×8×8 k-mesh, 4 steps): 10 s on 4 vCPUs (AMD EPYC).", "r²SCAN DFPT electron–phonon coupling with its ground state, Boltzmann resistivity and Eliashberg equations (6 atoms, 6×6×6 k-mesh, 3×3×3 q-mesh, 18×18×18 fine k- and q-mesh): 37 min on 60 vCPUs (Intel Xeon).", "Together these used 37 vCPU-hours."]}}